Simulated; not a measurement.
{"material": "amorphous In₃₈Al₂₉Sn₁₇Ga₁₆ oxide", "family": "amorphous oxide semiconductors", "design": {"base": "In", "second": "Sn", "second_percent": 17, "third": "Al", "third_percent": 29, "fourth": "Ga", "fourth_percent": 16}, "nominal_atomic_percent": {"Al": 11.22, "Ga": 6.19, "In": 14.7, "O": 61.32, "Sn": 6.58}, "method": "One cell of this glass, which learned potentials quenched from the melt and DFT then relaxed. One cell's values scatter about the glass's. Springs kept the hot anions from pairing. So fast a quench leaves more disorder than a real glass has, and the composition may really crystallise or unmix. VASP then calculated the cells in r²SCAN+rVV10 at one k-point, without spin. A cell counts as relaxed if no force is over 0.15 eV/Å. A learned potential proposes how the ions follow a strain or a field, and directions in which it slides are pinned. That can leave one cell's modulus a fifth too high. The moduli are Voigt's averages, an upper bound. Neighbours are counted within 1.32 times the cation's usual distance to its three nearest anions, and their means are over the cations. The mean bond length averages each kind of bond's median. The formation energy is from the elements' crystals and molecules, whose runs had their own cutoff and k-meshes, with no correction. The electrons' responses are plain r²SCAN's. The spectrum is of independent electrons on a finer mesh, with the empty bands raised by HSE06's shift. Tauc's line is fitted where α is 30,000 to 200,000 per cm, and no gap is given where it ends well below the cells' lowest transitions. The index is at 633 nm, from ε∞ in a finite field, with that spectrum's dispersion.", "check_against_measurements": {"summary": "Against measurements on dense films and bulk glasses of oxides and oxynitrides, this method's mean error, and its root-mean-square error in a change, were: density 1% low and 5% (45 cases); Young's modulus 18% low and 21% (29 cases); index 1% high and 3% (34 cases); dielectric constant κ 3% low and 37% (76 cases); Tauc gap 13% low and 23% (31 cases, and 1 with no value). Over amorphous materials of all sorts, they were 1% high and 2% for 50 bond lengths, and 1% high and 13% for 53 coordination numbers. No formation energy or thermal conductivity was compared.", "properties": {"density": {"bar": "met", "least_change_taken_as_resolved": "12%"}, "Young's modulus": {"bar": "missed, with an error in a change of 21% (23% among films), against a bar of 11% and 64% for predicting no change", "least_change_taken_as_resolved": "26%"}, "refractive index": {"bar": "missed, with an error in a change of 4.1% among films, against a bar of 3.5% and 19% for predicting no change", "least_change_taken_as_resolved": "7%"}, "dielectric constant κ": {"bar": "missed, with an error in a change of 37% (45% among films), against a bar of 15% and 90% for predicting no change", "least_change_taken_as_resolved": "57%"}, "mean bond length": {"bar": "missed, with an error in a change of 2.7% among films, against a bar of 2% and 22% for predicting no change", "least_change_taken_as_resolved": "4%"}, "mean coordination number": {"bar": "missed, with an error in a change of 13% (15% among films), against a bar of 10% and 69% for predicting no change", "least_change_taken_as_resolved": "17%"}}}, "atoms_in_the_cell": {"Al": 11, "Ga": 7, "In": 14, "O": 62, "Sn": 7}, "density_g_per_cm3": 5.625, "youngs_modulus_gpa": 129.191, "mean_coordination": 5.128, "mean_bond_length_angstrom": 2.003, "formation_energy_ev_per_atom": -2.194, "bulk_modulus_gpa": 120.595, "shear_modulus_gpa": 48.882, "failures": [], "structure_from_the_learned_potential": {"cubic_cell_side_angstrom": 10.773, "positions_angstrom": {"Al": [[1.303, 2.022, 0.252], [4.372, 9.155, 8.909], [10.16, 3.344, 9.02], [1.49, 8.799, 8.398], [10.728, 10.243, 3.593], [2.67, 3.719, 9.559], [2.851, 0.445, 2.536], [9.132, 1.958, 4.871], [5.157, 6.227, 3.331], [2.107, 5.51, 4.32], [8.157, 6.751, 5.272]], "Ga": [[0.061, 8.303, 5.906], [4.688, 5.839, 0.303], [5.394, 2.991, 9.466], [1.266, 6.588, 10.439], [5.069, 9.314, 3.217], [8.499, 10.112, 5.845], [9.863, 6.423, 8.152]], "In": [[2.744, 6.245, 7.568], [3.142, 9.698, 5.512], [8.669, 2.484, 1.07], [10.367, 7.055, 2.583], [0.259, 0.812, 7.519], [2.743, 7.94, 1.938], [4.134, 3.272, 1.906], [4.897, 4.144, 5.607], [7.719, 8.957, 9.223], [6.148, 8.49, 6.436], [7.444, 2.095, 7.587], [6.143, 1.125, 3.986], [8.064, 9.56, 1.62], [10.451, 4.595, 5.712]], "O": [[10.423, 1.472, 0.463], [3.043, 9.525, 3.269], [7.944, 8.481, 5.123], [4.329, 4.582, 9.768], [0.446, 7.448, 8.85], [6.398, 6.163, 10.467], [3.869, 5.48, 4.317], [1.938, 0.501, 0.971], [8.493, 3.653, 5.515], [10.156, 4.651, 7.826], [9.248, 9.598, 10.372], [1.112, 4.049, 4.131], [6.803, 3.975, 8.625], [2.453, 3.306, 0.547], [6.308, 1.319, 9.19], [7.175, 6.54, 6.751], [8.419, 6.782, 9.219], [9.509, 0.232, 4.496], [1.738, 8.574, 6.622], [4.671, 5.618, 7.155], [4.411, 0.597, 5.075], [3.023, 8.019, 8.764], [1.169, 8.382, 0.614], [1.047, 10.342, 9.083], [7.674, 1.128, 5.665], [4.179, 10.201, 10.237], [3.062, 2.145, 3.161], [9.417, 1.925, 8.243], [4.961, 5.117, 1.96], [4.756, 8.425, 4.962], [4.684, 0.271, 2.172], [10.108, 9.885, 2.035], [5.964, 3.215, 3.839], [9.149, 3.934, 10.327], [3.09, 3.091, 6.005], [3.673, 2.412, 8.745], [4.86, 7.679, 2.373], [1.33, 0.534, 3.686], [1.518, 5.886, 5.947], [1.044, 2.676, 9.313], [6.773, 9.987, 3.37], [7.404, 9.877, 7.4], [9.754, 6.886, 6.366], [7.418, 0.894, 1.324], [8.893, 2.595, 3.219], [10.109, 9.781, 6.813], [4.262, 10.138, 7.413], [6.673, 5.933, 4.224], [0.109, 8.567, 4.126], [1.6, 6.599, 3.063], [10.559, 5.996, 0.67], [6.591, 9.358, 0.157], [5.734, 8.003, 8.511], [7.833, 4.455, 1.676], [8.48, 7.389, 1.702], [3.033, 6.595, 0.416], [2.07, 0.715, 6.386], [5.606, 2.541, 6.699], [10.727, 2.284, 5.764], [5.309, 2.438, 0.489], [9.281, 5.801, 4.118], [1.831, 5.242, 9.142]], "Sn": [[1.771, 2.224, 4.761], [8.473, 5.821, 0.336], [5.687, 0.432, 0.274], [7.792, 4.28, 3.657], [6.295, 5.904, 8.422], [0.241, 10.172, 0.245], [3.976, 1.407, 7.008]]}}, "structure_relaxed_by_dft": {"cubic_cell_side_angstrom": 10.756, "positions_angstrom": {"Al": [[1.323, 2.02, 0.249], [4.362, 9.144, 8.908], [10.15, 3.333, 9.008], [1.49, 8.792, 8.399], [10.722, 10.216, 3.592], [2.676, 3.726, 9.541], [2.852, 0.447, 2.529], [9.116, 1.948, 4.862], [5.138, 6.233, 3.339], [2.087, 5.502, 4.297], [8.129, 6.734, 5.264]], "Ga": [[0.078, 8.259, 5.905], [4.688, 5.845, 0.318], [5.397, 2.992, 9.455], [1.263, 6.577, 10.417], [5.068, 9.301, 3.202], [8.492, 10.085, 5.834], [9.836, 6.402, 8.138]], "In": [[2.719, 6.262, 7.542], [3.135, 9.675, 5.493], [8.659, 2.485, 1.063], [10.336, 7.046, 2.583], [0.262, 0.813, 7.504], [2.727, 7.936, 1.924], [4.152, 3.269, 1.925], [4.883, 4.151, 5.605], [7.694, 8.938, 9.225], [6.128, 8.478, 6.428], [7.438, 2.102, 7.565], [6.136, 1.13, 3.991], [8.052, 9.551, 1.631], [10.423, 4.588, 5.702]], "O": [[10.42, 1.483, 0.471], [3.043, 9.509, 3.258], [7.92, 8.461, 5.104], [4.336, 4.594, 9.745], [0.444, 7.436, 8.818], [6.401, 6.152, 10.453], [3.847, 5.476, 4.308], [1.94, 0.501, 0.973], [8.464, 3.639, 5.51], [10.149, 4.63, 7.811], [9.222, 9.608, 10.356], [1.099, 4.035, 4.121], [6.803, 3.97, 8.599], [2.473, 3.304, 0.548], [6.304, 1.306, 9.164], [7.157, 6.52, 6.75], [8.407, 6.783, 9.213], [9.501, 0.229, 4.482], [1.76, 8.543, 6.625], [4.644, 5.626, 7.139], [4.412, 0.585, 5.072], [3.015, 8.009, 8.782], [1.177, 8.385, 0.582], [1.042, 10.338, 9.071], [7.666, 1.12, 5.661], [4.164, 10.215, 10.219], [3.057, 2.141, 3.162], [9.404, 1.916, 8.233], [4.974, 5.114, 1.971], [4.744, 8.384, 4.945], [4.683, 0.283, 2.164], [10.105, 9.853, 2.034], [5.936, 3.211, 3.82], [9.138, 3.932, 10.308], [3.086, 3.083, 6.0], [3.676, 2.415, 8.728], [4.856, 7.667, 2.347], [1.34, 0.522, 3.688], [1.49, 5.895, 5.92], [1.055, 2.673, 9.299], [6.772, 9.982, 3.382], [7.394, 9.85, 7.393], [9.719, 6.859, 6.35], [7.423, 0.886, 1.312], [8.859, 2.581, 3.214], [10.112, 9.758, 6.798], [4.269, 10.11, 7.399], [6.648, 5.921, 4.235], [0.115, 8.543, 4.123], [1.586, 6.581, 3.033], [10.533, 5.996, 0.669], [6.565, 9.331, 0.176], [5.713, 7.987, 8.509], [7.821, 4.454, 1.67], [8.453, 7.386, 1.7], [3.016, 6.562, 0.434], [2.072, 0.706, 6.38], [5.603, 2.532, 6.668], [10.705, 2.278, 5.755], [5.328, 2.446, 0.498], [9.25, 5.784, 4.105], [1.83, 5.236, 9.115]], "Sn": [[1.769, 2.217, 4.758], [8.456, 5.821, 0.334], [5.687, 0.436, 0.267], [7.765, 4.271, 3.645], [6.261, 5.891, 8.412], [0.235, 10.168, 0.242], [3.978, 1.397, 7.0]]}}, "run_times": ["melt and quench on the learned potential PET-MAD-S 1.6 (with VASP's single points, to correct its pressure), 6 runs (98 to 101 atoms): 2,648 to 4,648 s each on 16 vCPUs (AMD EPYC).", "r²SCAN+rVV10 relaxation in VASP, 6 runs (98 to 101 atoms): 680 to 4,063 s each on 16 vCPUs (AMD EPYC, Intel Xeon).", "r²SCAN response to a field in VASP, 4 runs (98 to 101 atoms): 2,141 to 3,274 s each on 16 vCPUs (AMD EPYC).", "r²SCAN+rVV10 force constants in VASP, 4 runs (98 to 101 atoms): 1,571 to 1,778 s each on 16 vCPUs (AMD EPYC).", "r²SCAN+rVV10 elastic constants in VASP, 6 runs (98 to 101 atoms): 1,661 to 3,698 s each on 16 vCPUs (AMD EPYC, Intel Xeon).", "HSE06 levels in VASP, 4 runs (98 to 101 atoms): 292 to 411 s each on 16 vCPUs (AMD EPYC, Intel Xeon).", "r²SCAN optical spectrum in VASP, 4 runs (98 to 101 atoms): 1,092 to 1,837 s each on 16 vCPUs (AMD EPYC, Intel Xeon)."]}